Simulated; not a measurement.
{"material": "Ca₅Au₂ on CdTe(001)", "family": "metallic compounds on III–V and II–VI semiconductors", "design": {"semiconductor": "CdTe", "face": "(001)", "contact": "Ca5Au2"}, "name": "Ca₅Au₂ on CdTe(001)", "semiconductor": "CdTe", "semiconductor_face": "(001)", "contact": "Ca5Au2", "contact_structure": "relaxed from COD 1510371", "contact_space_group": "C2/c", "spin": "none, so any magnetic order is left out", "terminating_element": null, "segregated_element": null, "method": "Periodic cells of alternating semiconductor and contact, each with two interfaces and its own orientation of the contact, which takes the strain. The learned potential PET-MAD chose each cell's endings and arrangement. Our DFT code then relaxed all but the semiconductor's middle in r²SCAN (PAW, 480 eV). A barrier joins r²SCAN's Fermi level to the bulk's HSE06 band edges through the electrostatic potential in that middle, with spin–orbit coupling in the valence edge. It and the interface energy are means of the cell's two interfaces. The interface energy is against the bulk semiconductor and the strained contact, whose strain energy is the learned potential's, at the chemical potentials given, which are in the middle of any range that is left free, and against the pure element for any added atoms. That with no reservoir has each cell at the potentials that favour it least, of those that the two crystals allow. A relaxation has settled once its forces are under 0.12 eV/Å and the next step promises under 0.03 eV, or once they are under 0.35 eV/Å and two steps have gained under 0.03 eV.", "check_against_measurements": {"summary": "This method failed its comparison with measurements on such contacts. Against 47 published barriers of cleanly laid contacts on III–V crystals, nearly all pure metals and two on an antimony-covered face, it was 0.30 eV off (root mean square), and 0.19 eV too low on average. The difference between two contacts on one crystal was 0.22 eV off, which is worse than the 0.17 eV of predicting none, though the difference between two semiconductors under one metal did beat that. These compounds, the ordered alloys and interface energies are unchecked. So these values are this method's, and aren't known to be a real contact's.", "properties": {}}, "notes": ["every interface is clean and at 0 K; the search lets the outer 3 to 4 Å of each crystal mix, which for a reactive metal can take up most or all of the contact, as that may be only 11 Å thick", "the search is short and can miss the lowest arrangement, and the barriers have no image lowering or band bending", "the k-mesh is shifted to leave out the zone's centre, so states at a band's very edge aren't sampled; a negative barrier means that the Fermi level lies in the band, and its size is rough", "VASP supplied the band edges' small steps from the k-mesh to the true extrema, and the spin–orbit shift", "the comparison with measurements above has no II–VI crystal; in a separate one, electron barriers on ZnS, ZnTe and CdTe were nearly 0.4 eV too low"], "caution": "Some of these results are doubtful; see the notes after them.", "electron_barrier_eV": -0.36, "hole_barrier_eV": 1.61, "hse06_band_gap_eV": 1.24, "interface_energy_J_per_m2": -2.12, "interface_energy_with_no_reservoir_J_per_m2": -1.53, "values_are": "means over the cells", "cells_without_a_result": 0, "barrier_standard_error_eV": 0.26, "barrier_standard_error_is": "from the difference between a cell's two interfaces", "chemical_potentials_against_the_elements_eV": {"Cd": -0.57, "Te": -0.57, "Ca": -0.4, "Au": -1.0}, "cells": [{"contact_face": "(100)", "contact_strains_percent": [6.3, -4.9], "area_angstrom2": 107.6, "formula": "Au16Ca47Cd35Te44", "electron_barrier_eV": -0.36, "hole_barrier_eV": 1.61, "interface_energy_J_per_m2": -2.12, "rough_electron_barriers_at_the_semiconductors_upper_and_lower_faces_from_the_field_in_its_middle_eV": [-0.63, -0.1], "depth_of_the_deepest_atom_whose_bonding_differs_from_the_bulks_angstrom": 3.4, "k_mesh": [4, 4, 1], "largest_force_eV_per_angstrom": 0.078, "relaxation_settled": true, "thickest_mixed_layer_angstrom": 6.5, "contact_atoms": 63, "contact_atoms_over_3.6_angstrom_from_the_semiconductors": 28, "structure_from_the_learned_potential": {"lattice_angstrom": [[4.639, 9.278, 0.0], [-9.278, 4.639, 0.0], [0.027, -0.329, 43.818]], "species": ["Au", "Au", "Au", "Au", "Ca", "Ca", "Te", "Te", "Te", "Te", "Ca", "Ca", "Ca", "Ca", "Te", "Ca", "Te", "Cd", "Ca", "Te", "Cd", "Cd", "Cd", "Ca", "Cd", "Ca", "Ca", "Te", "Te", "Te", "Te", "Te", "Cd", "Cd", "Cd", "Cd", "Cd", "Te", "Te", "Te", "Te", "Te", "Cd", "Cd", "Cd", "Cd", "Cd", "Te", "Te", "Te", "Te", "Te", "Cd", "Cd", "Cd", "Cd", "Cd", "Te", "Te", "Te", "Te", "Te", "Cd", "Cd", "Cd", "Cd", "Cd", "Te", "Te", "Te", "Te", "Te", "Cd", "Cd", "Cd", "Cd", "Cd", "Te", "Te", "Te", "Te", "Te", "Ca", "Ca", "Cd", "Ca", "Cd", "Te", "Cd", "Ca", "Cd", "Ca", "Te", "Te", "Cd", "Ca", "Te", "Ca", "Te", "Ca", "Ca", "Te", "Te", "Ca", "Ca", "Ca", "Au", "Au", "Au", "Au", "Ca", "Ca", "Ca", "Ca", "Ca", "Ca", "Ca", "Ca", "Au", "Au", "Au", "Au", "Ca", "Ca", "Ca", "Ca", "Ca", "Ca", "Ca", "Ca", "Au", "Au", "Au", "Au", "Ca", "Ca", "Ca", "Ca", "Ca", "Ca", "Ca", "Ca"], "cartesian_positions_angstrom": [[2.441, 6.938, -16.854], [-4.102, 3.829, -16.691], [-7.092, 6.413, -16.453], [-0.148, 7.942, -16.163], [1.486, 10.297, -16.211], [-5.922, 8.934, -15.283], [0.163, 5.162, -14.865], [-3.666, 11.006, -14.998], [-0.484, 0.917, -14.681], [-4.069, 6.536, -14.558], [-6.438, 4.186, -14.431], [2.565, 7.486, -13.78], [-2.456, 4.142, -13.495], [-1.774, 8.68, -13.719], [0.121, 11.123, -13.486], [0.936, 2.871, -12.696], [-6.03, 9.521, -12.035], [2.532, 10.57, -11.855], [-4.516, 6.893, -11.442], [-6.947, 4.984, -11.469], [1.04, 8.299, -11.015], [-1.183, 6.558, -11.31], [-1.27, 3.808, -10.655], [4.463, 9.301, -9.791], [-4.167, 3.938, -10.365], [-2.212, 9.155, -9.022], [2.204, 4.758, -9.083], [-4.588, 7.066, -8.324], [0.064, 6.994, -8.254], [-4.628, 11.332, -8.259], [-0.098, 11.322, -8.289], [0.004, 2.61, -8.169], [2.368, 7.01, -6.472], [-2.441, 2.322, -6.583], [-2.29, 6.889, -6.5], [-2.302, 11.643, -6.512], [-6.846, 6.925, -6.513], [2.32, 9.278, -4.92], [-2.32, 4.639, -4.92], [-2.32, 9.278, -4.92], [-6.959, 4.639, -4.92], [-6.959, 9.278, -4.92], [-4.639, 9.278, -3.28], [0.0, 0.0, -3.28], [0.0, 4.639, -3.28], [0.0, 9.278, -3.28], [-4.639, 4.639, -3.28], [-4.639, 11.598, -1.64], [0.0, 2.32, -1.64], [0.0, 6.959, -1.64], [0.0, 11.598, -1.64], [-4.639, 6.959, -1.64], [-2.32, 6.959, 0.0], [-2.32, 11.598, 0.0], [-6.959, 6.959, 0.0], [2.32, 6.959, 0.0], [-2.32, 2.32, 0.0], [-2.32, 9.278, 1.64], [-6.959, 4.639, 1.64], [-6.959, 9.278, 1.64], [2.32, 9.278, 1.64], [-2.32, 4.639, 1.64], [0.0, 4.639, 3.28], [0.0, 9.278, 3.28], [-4.639, 4.639, 3.28], [-4.639, 9.278, 3.28], [0.0, 0.0, 3.28], [0.0, 6.959, 4.92], [0.0, 11.598, 4.92], [-4.639, 6.959, 4.92], [-4.639, 11.598, 4.92], [0.0, 2.32, 4.92], [-7.008, 6.782, 6.469], [2.265, 6.838, 6.488], [-2.324, 2.511, 6.538], [-2.26, 6.97, 6.54], [-2.264, 11.594, 6.484], [2.71, 9.302, 8.072], [-2.534, 4.752, 8.29], [-6.929, 4.517, 8.337], [-6.894, 9.186, 8.287], [-2.416, 9.276, 8.392], [-4.654, 11.479, 8.958], [-4.771, 6.829, 9.057], [0.343, 10.05, 9.41], [0.251, 1.659, 9.849], [-1.407, 4.235, 11.002], [0.538, 7.642, 11.19], [-4.134, 2.952, 11.023], [1.711, 4.904, 11.391], [3.081, 9.11, 12.031], [-1.84, 9.586, 11.686], [-6.497, 6.681, 11.695], [-4.694, 10.884, 12.063], [-4.086, 5.173, 12.724], [-1.926, 2.575, 13.643], [-2.569, 7.469, 13.807], [0.6, 7.75, 14.264], [-0.395, 10.947, 14.185], [-5.488, 8.414, 14.2], [-3.32, 12.633, 14.362], [0.674, 4.53, 14.593], [-5.806, 5.514, 15.485], [-2.259, 5.527, 16.165], [-2.032, 9.412, 16.343], [0.628, 1.975, 16.561], [-4.775, 10.28, 16.467], [-2.316, 2.664, 16.654], [-0.182, 7.377, 17.122], [-4.625, 12.937, 17.13], [-5.143, 3.37, 17.695], [1.858, 5.505, 17.78], [-5.174, 7.315, 17.998], [1.853, 9.325, 17.89], [-1.573, 7.42, 19.621], [-8.54, 4.954, 19.696], [-3.808, 10.651, 19.3], [-1.523, 3.508, 19.451], [-0.807, 10.295, 19.627], [-7.766, 7.773, 19.617], [3.065, 7.559, 20.03], [-3.812, 5.398, 19.835], [1.353, 5.533, 21.494], [-5.513, 3.436, 21.425], [-5.354, 7.356, 21.586], [1.55, 9.593, 21.528], [-2.157, 9.425, 22.61], [0.158, 2.201, 22.85], [-4.808, 12.213, 22.812], [-2.365, 5.481, 22.721], [0.028, 4.745, 24.307], [-2.145, 11.884, 24.219], [-3.711, 7.552, 24.404], [3.055, 9.664, 24.559], [0.79, 7.615, 24.73], [-5.744, 5.319, 24.963], [-6.245, 9.122, 24.878], [-3.697, 2.382, 24.499], [-4.345, 12.81, 26.461], [-2.23, 5.818, 26.557], [-0.263, 2.703, 26.581], [-2.168, 9.604, 26.277]]}, "structure_relaxed_in_r2scan": {"lattice_angstrom": [[4.639, 9.278, 0.0], [-9.278, 4.639, 0.0], [-0.144, -0.223, 43.883]], "species": ["Au", "Au", "Au", "Au", "Ca", "Ca", "Te", "Te", "Te", "Te", "Ca", "Ca", "Ca", "Ca", "Te", "Ca", "Te", "Cd", "Ca", "Te", "Cd", "Cd", "Cd", "Ca", "Cd", "Ca", "Ca", "Te", "Te", "Te", "Te", "Te", "Cd", "Cd", "Cd", "Cd", "Cd", "Te", "Te", "Te", "Te", "Te", "Cd", "Cd", "Cd", "Cd", "Cd", "Te", "Te", "Te", "Te", "Te", "Cd", "Cd", "Cd", "Cd", "Cd", "Te", "Te", "Te", "Te", "Te", "Cd", "Cd", "Cd", "Cd", "Cd", "Te", "Te", "Te", "Te", "Te", "Cd", "Cd", "Cd", "Cd", "Cd", "Te", "Te", "Te", "Te", "Te", "Ca", "Ca", "Cd", "Ca", "Cd", "Te", "Cd", "Ca", "Cd", "Ca", "Te", "Te", "Cd", "Ca", "Te", "Ca", "Te", "Ca", "Ca", "Te", "Te", "Ca", "Ca", "Ca", "Au", "Au", "Au", "Au", "Ca", "Ca", "Ca", "Ca", "Ca", "Ca", "Ca", "Ca", "Au", "Au", "Au", "Au", "Ca", "Ca", "Ca", "Ca", "Ca", "Ca", "Ca", "Ca", "Au", "Au", "Au", "Au", "Ca", "Ca", "Ca", "Ca", "Ca", "Ca", "Ca", "Ca"], "cartesian_positions_angstrom": [[2.537, 6.799, -16.825], [-3.824, 3.732, -16.681], [-7.076, 6.306, -16.481], [-0.056, 7.88, -16.236], [1.569, 10.211, -16.17], [-5.839, 8.795, -15.319], [0.301, 5.131, -14.878], [-3.578, 10.894, -15.076], [-0.43, 0.84, -14.657], [-3.975, 6.388, -14.545], [-6.303, 4.049, -14.524], [2.723, 7.335, -13.767], [-2.342, 3.897, -13.8], [-1.725, 8.537, -13.78], [0.189, 10.915, -13.409], [1.08, 2.793, -12.75], [-5.804, 9.356, -12.078], [2.738, 10.614, -11.815], [-4.37, 6.697, -11.4], [-6.847, 4.844, -11.544], [1.265, 8.283, -11.131], [-1.066, 6.769, -11.127], [-1.217, 3.974, -10.864], [4.626, 9.304, -9.768], [-4.073, 3.622, -10.647], [-2.342, 9.202, -9.113], [1.762, 5.036, -9.51], [-4.578, 7.019, -8.305], [-0.039, 7.147, -8.136], [-4.714, 11.307, -8.249], [-0.141, 11.349, -8.302], [-0.001, 2.65, -8.18], [2.305, 6.991, -6.498], [-2.446, 2.324, -6.653], [-2.386, 6.887, -6.526], [-2.357, 11.648, -6.554], [-6.868, 6.961, -6.612], [2.32, 9.278, -4.92], [-2.32, 4.639, -4.92], [-2.32, 9.278, -4.92], [-6.959, 4.639, -4.92], [-6.959, 9.278, -4.92], [-4.639, 9.278, -3.28], [0.0, 0.0, -3.28], [0.0, 4.639, -3.28], [0.0, 9.278, -3.28], [-4.639, 4.639, -3.28], [-4.639, 11.598, -1.64], [0.0, 2.32, -1.64], [0.0, 6.959, -1.64], [0.0, 11.598, -1.64], [-4.639, 6.959, -1.64], [-2.32, 6.959, 0.0], [-2.32, 11.598, 0.0], [-6.959, 6.959, 0.0], [2.32, 6.959, 0.0], [-2.32, 2.32, 0.0], [-2.32, 9.278, 1.64], [-6.959, 4.639, 1.64], [-6.959, 9.278, 1.64], [2.32, 9.278, 1.64], [-2.32, 4.639, 1.64], [0.0, 4.639, 3.28], [0.0, 9.278, 3.28], [-4.639, 4.639, 3.28], [-4.639, 9.278, 3.28], [0.0, 0.0, 3.28], [0.0, 6.959, 4.92], [0.0, 11.598, 4.92], [-4.639, 6.959, 4.92], [-4.639, 11.598, 4.92], [0.0, 2.32, 4.92], [-7.018, 6.83, 6.521], [2.262, 6.83, 6.526], [-2.325, 2.44, 6.572], [-2.27, 6.908, 6.557], [-2.269, 11.586, 6.534], [2.704, 9.262, 8.045], [-2.487, 4.694, 8.274], [-6.997, 4.556, 8.322], [-6.893, 9.195, 8.302], [-2.497, 9.212, 8.301], [-4.662, 11.477, 9.015], [-4.759, 6.738, 9.092], [0.218, 9.97, 9.294], [0.122, 1.649, 10.048], [-1.25, 4.455, 11.036], [0.796, 7.762, 11.356], [-3.415, 2.503, 11.044], [1.831, 4.947, 11.466], [3.245, 9.105, 12.466], [-1.61, 9.686, 11.854], [-6.418, 6.654, 11.696], [-4.524, 10.865, 12.041], [-3.912, 5.086, 12.483], [-1.732, 2.675, 13.679], [-2.47, 7.496, 13.822], [0.71, 7.782, 14.42], [-0.225, 11.03, 14.39], [-5.378, 8.402, 14.249], [-3.392, 12.587, 14.527], [0.816, 4.552, 14.638], [-5.846, 5.552, 15.559], [-2.168, 5.523, 16.134], [-1.994, 9.397, 16.349], [0.581, 1.956, 16.579], [-4.719, 10.209, 16.557], [-2.339, 2.676, 16.667], [-0.198, 7.363, 17.245], [-4.645, 12.895, 17.237], [-5.151, 3.365, 17.711], [1.86, 5.478, 17.76], [-5.175, 7.283, 18.047], [1.861, 9.333, 17.906], [-1.585, 7.422, 19.713], [-8.52, 4.957, 19.714], [-3.791, 10.663, 19.322], [-1.542, 3.532, 19.421], [-0.826, 10.301, 19.706], [-7.81, 7.761, 19.687], [3.103, 7.582, 20.057], [-3.809, 5.395, 19.983], [1.392, 5.561, 21.488], [-5.52, 3.45, 21.477], [-5.364, 7.359, 21.643], [1.572, 9.602, 21.535], [-2.167, 9.481, 22.642], [0.162, 2.232, 22.873], [-4.788, 12.251, 22.804], [-2.372, 5.494, 22.812], [0.076, 4.785, 24.294], [-2.14, 11.94, 24.227], [-3.76, 7.578, 24.398], [2.997, 9.676, 24.428], [0.797, 7.633, 24.781], [-5.782, 5.332, 25.084], [-6.237, 9.138, 24.918], [-3.726, 2.384, 24.574], [-4.486, 12.839, 26.486], [-2.324, 5.892, 26.621], [-0.376, 2.797, 26.637], [-2.201, 9.673, 26.289]]}}], "notes_on_the_results": {"notes": ["in cell 1 the two interfaces together are rich in the semiconductor's anions, as the search could choose among a face's endings and add atoms; a real contact with fewer to draw on could have another barrier", "at electron barriers under 0.12 eV the Fermi level is inside r²SCAN's own conduction band, whose electrons may hold the barrier up", "in its cell the two crystals have mixed, so the interface isn't abrupt: the barrier there is that of the mixed layer found, and not of the contact's own crystal and face, and the interface energy includes the heat of that reaction, as far as this thin cell and short search let it go", "the search could add or remove atoms at the chemical potentials given, as if from a reservoir, and the interface energy includes what that gained; had the two crystals been their only source, with pure elements left over, the same cells would give −1.53 J/m², or less if those elements reacted in turn", "the calculated gap is 0.2 to 0.4 eV narrower than the measured one"]}, "run_times": ["structure search with the learned potential PET-MAD (142 atoms): 542 s on 16 vCPUs (Intel Xeon).", "r²SCAN relaxation in our DFT code (142 atoms): 399 s on 60 vCPUs (AMD EPYC).", "r²SCAN single point in our DFT code (142 atoms): 796 s on 60 vCPUs (AMD EPYC)."]}